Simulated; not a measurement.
{"formula": "C14H11ErN2O11", "space_group": "P-1", "property": "Bader charges", "method": {"name": "r²SCAN+rVV10, with Bader's analysis of the density", "program": "our DFT code", "known_error": "In our tests on ten compounds of lanthanides with 4f in the core, our DFT code's charge on the lanthanide was 0.03 to 0.08 e higher than VASP's, and no other element's differed by more."}, "notes": ["Sites are numbered by element in the order of the structure's list, and are given only where an element's atoms differ by 0.05 e or more.", "A Bader charge is not an oxidation state: in a salt it's usually smaller, and in an alloy it also counts how the atoms share the space.", "Our own script averages the atoms' charges, and gives any maximum of the density on a bond between two like atoms of a non-metal or metalloid to those atoms.", "The remaining notes are on the crystal's structure and ground state.", "Er is calculated as trivalent, with its 4f electrons held in the core, so their moment and levels are left out. Its PAW file is pslibrary's, regenerated with an added f projector that was set by agreement with VASP.", "The gap in r²SCAN+rVV10 is usually too narrow, but the 4f levels that are left out, above all Pr's and Tb's, can really lie inside a wide gap, and make the real one narrower still."], "structure": {"cell": {"a": 9.093, "b": 9.064, "c": 9.108, "alpha": 87.72, "beta": 86.6, "gamma": 86.47}, "sites": [["N", "2i", 0.124, 0.3664, 0.2689], ["N", "2i", 0.1694, 0.6236, 0.1486], ["H", "2i", 0.0226, 0.9409, 0.5874], ["H", "2i", 0.1019, 0.0378, 0.8145], ["H", "2i", 0.1587, 0.99, 0.0784], ["H", "2i", 0.2508, 0.8041, 0.6745], ["H", "2i", 0.3011, 0.1967, 0.9474], ["H", "2i", 0.329, 0.4858, 0.4616], ["H", "2i", 0.399, 0.1277, 0.0634], ["H", "2i", 0.4084, 0.1807, 0.6707], ["H", "2i", 0.3955, 0.635, 0.4001], ["H", "2i", 0.3911, 0.899, 0.4361], ["H", "2i", 0.5061, 0.8031, 0.5334], ["Er", "2i", 0.368, 0.4187, 0.1489], ["C", "2i", 0.0012, 0.4487, 0.2393], ["C", "2i", 0.0181, 0.8326, 0.6404], ["C", "2i", 0.0239, 0.1323, 0.8267], ["C", "2i", 0.0311, 0.6052, 0.2008], ["C", "2i", 0.0684, 0.2712, 0.7792], ["C", "2i", 0.1158, 0.2303, 0.3286], ["C", "2i", 0.1181, 0.8838, 0.114], ["C", "2i", 0.137, 0.6141, 0.7499], ["C", "2i", 0.1445, 0.7557, 0.6859], ["C", "2i", 0.2118, 0.7575, 0.1059], ["C", "2i", 0.2135, 0.2781, 0.6955], ["C", "2i", 0.261, 0.1522, 0.3644], ["C", "2i", 0.2735, 0.5467, 0.8174], ["C", "2i", 0.3666, 0.7635, 0.0393], ["O", "2i", 0.2321, 0.364, 0.5905], ["O", "2i", 0.2552, 0.4539, 0.9225], ["O", "2i", 0.2574, 0.0308, 0.4329], ["O", "2i", 0.3065, 0.1887, 0.0537], ["O", "2i", 0.3137, 0.1786, 0.7406], ["O", "2i", 0.3579, 0.5417, 0.3724], ["O", "2i", 0.3764, 0.2198, 0.3247], ["O", "2i", 0.3943, 0.5949, 0.7697], ["O", "2i", 0.4027, 0.8785, 0.9738], ["O", "2i", 0.4487, 0.6428, 0.0518], ["O", "2i", 0.4616, 0.8103, 0.4365]], "relaxed_in": "r²SCAN+rVV10", "starting_structure": "a measured one from the Crystallography Open Database"}, "values": {"mean_charges_e": {"N": -1.32, "H": 0.45, "Er": 2.3, "C": 0.66, "O": -1.26}, "charges_of_unlike_sites_e": {"H1": 0.1, "H2": 0.1, "H3": 0.14, "H4": 0.12, "H5": 0.62, "H6": 0.64, "H7": 0.64, "H8": 0.67, "H9": 0.65, "H10": 0.65, "H11": 0.64, "C1": 0.58, "C2": 0.0, "C3": -0.02, "C4": 0.61, "C5": 0.0, "C6": 0.56, "C7": -0.01, "C8": 0.0, "C9": -0.02, "C10": 0.55, "C11": 1.72, "C12": 1.77, "C13": 1.77, "C14": 1.74, "O1": -1.24, "O2": -1.28, "O3": -1.26, "O4": -1.24, "O5": -1.24, "O6": -1.27, "O7": -1.28, "O8": -1.27, "O9": -1.23, "O10": -1.3, "O11": -1.27}, "mean_basin_volumes_Å3": {"N": 12.3, "H": 3.2, "Er": 12.1, "C": 8.4, "O": 15.9}}, "ground_state": {"method": "r²SCAN+rVV10", "program": "our DFT code", "energy_above_hull_meV_per_atom": 158, "magnetic_order_without_4f_moments": "none"}, "notes_on_the_results": {"notes": ["The basins leave out 3% of the cell, where the density is under 0.001 electrons per bohr³.", "The remaining notes are on the crystal's structure and ground state.", "Its volume ends 6% smaller than in the measured structure from which it began. The calculation leaves out thermal and zero-point expansion."]}, "run_times": {"this_property": ["Our DFT code, r²SCAN+rVV10 single point with Bader charges (78 atoms, 48 k-points): 73 s on 16 vCPUs (AMD EPYC)."]}}